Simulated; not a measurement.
{"material": "amorphous SiO₂/largely crystalline HfO₂ with an oxide layer of 50% Mg and 50% Sc, at 10.9×10¹⁴ cations/cm²", "family": "thinner and thicker dipole layers between amorphous silica and largely crystalline hafnia", "design": {"dopant": "Sc", "codopant": "Mg", "share": 50, "cations": 12}, "added_cations_1e14_per_cm2": {"Mg": 5.44, "Sc": 5.44}, "method": "Learned potentials made this structure. NEP89 quenched the two films, and PET-MAD relaxed them, and then, with every mass set to 25 u, melted the middle of the stack at 5000 K, held it at 3200 K for 4.5 ps, cooled it to 1400 K in 9 ps and then to 100 K, and relaxed it. r²SCAN at 500 eV (PAW, Γ point, dipole correction) then relaxed it for up to 12 steps, towards 0.12 eV/Å. Atoms tagged 0 stayed where the potentials put them, and those tagged 2 moved as one body. The undoped stacks' and crystalline oxides' values were calculated beforehand in the DFT code, with the same PAW files. A threshold shift is the vacuum step of a blank, which is the same stack with a layer of HfO₂, less this stack's. The blank's layer has as many cations as this one. What HSE06 adds to the blank is taken from a blank with eight. No cell was tested for whether bonds still join the silica to the hafnia.", "check_against_measurements": "At this dose the method failed its check. With La, Al and Y, mean shifts from the blank were 0.37 V off, where predicting no shift gives 0.29, though the three came out in the measured order. From the stack with no layer, which wasn't the check's zero, they were 0.20 V off. The measured values were interpolated or scaled from other doses, and the other elements and quantities are unchecked at this one. Measured with Mg alone, in other stacks: −0.2 V (Ritzenthaler et al., ICICDT 2015) and −0.5 V (Sato et al., VLSI Symposium 2008), both at unknown doses. Measured with Sc alone, in other stacks: −0.05 V for a whole film of its oxide, with fixed charge taken out (Adachi et al., ECS Transactions 11(4), 157, 2007).", "limits": "There is no silicon channel, gate metal or fixed charge, and the layer was put at the interface by hand. The potentials have no explicit long-range electrostatics. PET-MAD's energies favour large dipoles more than r²SCAN's do, so it probably exaggerates differences between layers. The slab's free faces can set its gap. The melt's height is fixed by an assumed volume for each oxide, which the added thickness mostly repeats.", "note": "This is one small glass. Its step scatters from glass to glass by 0.6 to 1.2 V, depending on the layer, so only the mean of many is a prediction. A state's shares are as the DFT code divides it among the atoms, and another division would give other shares.", "zero_of_the_shifts": "The blank only adds HfO₂ to HfO₂, which should shift nothing, yet its vacuum step lies 0.41 ± 0.05 V from that of the stack with no layer, for an unknown cause. So the zero of these shifts is unsure by about that much, and those from the blank were mostly more negative than the measured ones.", "threshold_shift_of_all_cells_V": {"mean": -0.558, "standard_error": 0.078, "cells": 127, "mean_from_the_stack_with_no_layer": -0.146}, "r2SCAN": {"vacuum_step_hafnia_less_silica_eV": -1.627, "slab_gap_eV": 4.064, "highest_filled_state_shares": {"O": 0.95, "Si": 0.04, "Hf": 0.0, "Mg": 0.02, "Sc": 0.0}, "lowest_empty_state_shares": {"O": 0.39, "Si": 0.0, "Hf": 0.53, "Mg": 0.01, "Sc": 0.07}, "threshold_shift_V": 0.481, "largest_force_left_eV_per_angstrom": 0.109, "dopants": {"Mg": {"effective_coordination_number": 3.99, "oxygen_bond_angstrom": 1.999, "share_of_its_oxygens_on_Si": 0.67, "share_of_its_oxygens_on_Hf": 0.24}, "Sc": {"effective_coordination_number": 4.63, "oxygen_bond_angstrom": 2.066, "share_of_its_oxygens_on_Si": 0.55, "share_of_its_oxygens_on_Hf": 0.41}}, "Si_O_Si_bridges": 39, "oxygens_on_one_Si": 18, "O_O_bonds": 0}, "structure_from_the_learned_potentials": {"cell_angstrom": [10.5, 10.5, 29.0], "elements": "O Si Si O O Si Si O O Si O O Si O O O O O Si O O O O O O O O O Si O O Si O O O Si Si O O O Si O O O Si O O Si O O Si Si Si O Si O O O O Si O O Si Si Si O Si Si O O O O O O Hf O Hf Hf O O O O Hf Hf O Hf O O O O O O Hf Hf O O Hf Hf O O Hf O O Hf Hf O O O O Hf Hf O O Hf O O Hf O O O O O Hf O O Hf O Hf O Hf O O O O Hf O O O Hf O O O O Hf Mg O O O O Sc Sc O O O O Mg O Sc Sc Mg O Mg O Mg O Mg O Sc Sc O O", "tags": "011101000001011010001111010101010000000011110111101000111001010111011001112211222121221112221211221122122221111211211122121212111222221211221121111111111111111111111111111", "positions_angstrom": [[0.079, 10.281, 7.54], [4.22, 8.661, 14.414], [9.313, 8.633, 13.28], [0.559, 3.575, 9.659], [1.404, 2.57, 7.336], [6.849, 3.42, 8.99], [5.028, 10.358, 6.904], [2.867, 2.865, 5.226], [10.083, 4.404, 7.559], [9.795, 4.608, 5.948], [2.537, 8.238, 8.308], [5.654, 2.149, 12.29], [1.362, 2.436, 5.714], [10.275, 9.145, 14.494], [4.057, 0.514, 10.919], [9.0, 10.304, 5.381], [5.134, 4.785, 14.139], [5.268, 10.115, 8.483], [1.043, 3.939, 8.136], [8.203, 4.44, 5.597], [6.113, 8.169, 10.05], [4.094, 6.158, 11.915], [8.286, 2.984, 9.786], [8.191, 9.438, 9.065], [4.459, 1.349, 6.6], [2.768, 1.631, 12.81], [0.972, 0.906, 5.324], [6.673, 5.893, 12.312], [0.024, 10.211, 5.902], [9.364, 4.971, 11.249], [4.045, 9.175, 6.371], [1.197, 4.136, 15.034], [6.815, 3.069, 7.38], [0.403, 8.743, 5.381], [2.076, 5.134, 7.741], [9.358, 0.05, 8.592], [3.682, 5.298, 7.963], [0.218, 3.483, 5.187], [10.279, 6.094, 5.498], [7.656, 1.917, 5.261], [5.258, 6.06, 13.105], [5.112, 9.702, 15.33], [9.71, 7.136, 12.794], [0.274, 2.792, 15.393], [0.621, 7.326, 6.121], [3.857, 5.348, 9.573], [3.516, 9.538, 13.201], [5.44, 1.388, 10.854], [6.636, 0.286, 10.659], [2.228, 7.192, 5.91], [3.03, 0.188, 12.143], [4.264, 2.882, 6.072], [7.805, 0.562, 6.126], [8.265, 0.832, 7.671], [0.142, 9.985, 10.924], [6.623, 4.958, 9.198], [5.661, 2.481, 9.669], [6.435, 10.212, 6.122], [4.238, 3.925, 7.329], [2.944, 5.716, 10.855], [4.31, 6.599, 7.209], [1.722, 6.759, 10.243], [3.308, 7.849, 6.919], [9.634, 3.499, 10.574], [1.169, 7.769, 8.993], [10.079, 0.638, 9.914], [7.058, 3.302, 5.809], [6.568, 9.57, 9.512], [1.608, 10.24, 11.5], [5.545, 3.432, 5.192], [0.199, 7.421, 7.706], [9.55, 9.692, 12.053], [9.648, 7.329, 20.106], [1.427, 3.819, 19.149], [4.162, 3.838, 22.287], [0.28, 3.841, 23.761], [5.261, 9.119, 19.364], [2.794, 7.416, 17.306], [5.578, 5.593, 21.804], [3.048, 5.588, 21.999], [2.722, 0.337, 23.809], [8.736, 0.277, 16.516], [6.826, 2.087, 23.387], [0.343, 5.541, 19.684], [8.3, 5.588, 21.999], [6.827, 9.086, 23.387], [1.685, 0.233, 19.68], [3.688, 9.047, 18.011], [4.408, 1.9, 15.418], [7.972, 7.336, 23.811], [5.531, 3.841, 23.759], [5.575, 2.091, 21.802], [3.898, 0.515, 16.758], [1.577, 9.086, 23.389], [1.915, 4.754, 11.591], [9.753, 5.293, 17.892], [1.577, 5.587, 23.39], [4.164, 7.338, 22.288], [7.808, 8.62, 13.82], [7.935, 5.857, 15.151], [1.577, 2.087, 23.387], [0.281, 0.341, 23.76], [3.233, 7.872, 15.415], [9.414, 3.838, 22.287], [9.413, 7.34, 22.287], [0.28, 7.342, 23.763], [0.326, 2.092, 21.804], [5.65, 0.381, 17.959], [6.092, 7.526, 18.286], [8.086, 7.651, 18.639], [5.368, 5.766, 19.33], [3.049, 9.087, 21.999], [9.973, 9.412, 18.352], [8.022, 4.001, 18.562], [7.972, 0.337, 23.81], [9.513, 3.961, 20.169], [8.427, 0.548, 18.556], [4.545, 3.883, 19.97], [2.722, 7.335, 23.812], [3.048, 2.09, 21.998], [6.182, 4.451, 17.702], [8.299, 9.088, 21.999], [0.171, 9.532, 16.375], [2.723, 3.837, 23.813], [8.606, 7.905, 16.769], [9.412, 0.339, 22.286], [7.398, 9.438, 19.326], [5.193, 1.968, 19.412], [5.184, 7.51, 13.801], [4.162, 0.339, 22.286], [5.53, 0.342, 23.76], [0.328, 5.592, 21.805], [8.299, 2.089, 21.997], [5.53, 7.341, 23.762], [0.746, 8.987, 19.794], [0.327, 9.091, 21.803], [1.593, 7.215, 19.222], [7.47, 5.776, 19.415], [6.827, 5.587, 23.389], [5.577, 9.091, 21.804], [4.443, 7.393, 20.201], [7.268, 2.18, 19.179], [7.973, 3.837, 23.812], [0.68, 1.897, 19.806], [3.105, 3.99, 17.994], [3.797, 5.824, 17.963], [0.1, 5.251, 14.533], [7.906, 3.513, 13.935], [1.889, 10.48, 16.48], [8.465, 5.38, 13.224], [6.737, 4.428, 15.624], [2.322, 3.792, 13.969], [3.654, 2.093, 18.068], [4.45, 0.331, 20.233], [9.965, 2.015, 18.231], [0.254, 3.517, 17.303], [9.968, 2.566, 11.871], [8.88, 2.129, 15.233], [7.232, 9.831, 15.185], [0.375, 6.097, 11.649], [0.259, 8.696, 9.928], [6.352, 6.361, 10.375], [9.603, 0.508, 20.237], [1.398, 2.976, 12.351], [1.774, 4.524, 16.515], [7.655, 2.008, 12.584], [8.242, 3.37, 16.64], [4.169, 2.837, 13.789], [9.726, 6.4, 16.048], [0.835, 7.635, 16.665], [7.765, 0.873, 14.152]]}, "structure_after_r2SCAN": {"cell_angstrom": [10.5, 10.5, 29.0], "elements": "O Si Si O O Si Si O O Si O O Si O O O O O Si O O O O O O O O O Si O O Si O O O Si Si O O O Si O O O Si O O Si O O Si Si Si O Si O O O O Si O O Si Si Si O Si Si O O O O O O Hf O Hf Hf O O O O Hf Hf O Hf O O O O O O Hf Hf O O Hf Hf O O Hf O O Hf Hf O O O O Hf Hf O O Hf O O Hf O O O O O Hf O O Hf O Hf O Hf O O O O Hf O O O Hf O O O O Hf Mg O O O O Sc Sc O O O O Mg O Sc Sc Mg O Mg O Mg O Mg O Sc Sc O O", "tags": "011101000001011010001111010101010000000011110111101000111001010111011001112211222121221112221211221122122221111211211122121212111222221211221121111111111111111111111111111", "positions_angstrom": [[0.079, 10.281, 7.54], [4.342, 9.016, 14.256], [9.208, 8.884, 13.053], [0.568, 3.592, 9.648], [1.404, 2.57, 7.336], [6.902, 3.563, 8.936], [5.028, 10.358, 6.904], [2.867, 2.865, 5.226], [10.083, 4.404, 7.559], [9.795, 4.608, 5.948], [2.537, 8.238, 8.308], [5.738, 2.375, 12.161], [1.362, 2.436, 5.714], [10.162, 9.066, 14.392], [4.095, 0.787, 10.769], [9.0, 10.304, 5.381], [5.162, 5.136, 13.989], [5.268, 10.115, 8.483], [1.043, 3.939, 8.136], [8.203, 4.44, 5.597], [6.08, 8.349, 10.162], [3.867, 6.456, 11.915], [8.267, 3.135, 9.874], [8.201, 9.464, 9.113], [4.459, 1.349, 6.6], [2.876, 1.856, 12.762], [0.972, 0.906, 5.324], [6.492, 6.128, 12.018], [0.024, 10.211, 5.902], [9.457, 5.122, 11.215], [4.045, 9.175, 6.371], [1.372, 4.718, 14.77], [6.815, 3.069, 7.38], [0.403, 8.743, 5.381], [2.076, 5.134, 7.741], [9.358, 0.05, 8.592], [3.682, 5.298, 7.963], [0.218, 3.483, 5.187], [10.279, 6.094, 5.498], [7.656, 1.917, 5.261], [5.16, 6.385, 12.925], [5.229, 10.089, 15.123], [9.486, 7.406, 12.478], [0.25, 3.512, 15.06], [0.621, 7.326, 6.121], [3.863, 5.436, 9.576], [3.629, 9.79, 13.002], [5.494, 1.601, 10.75], [6.68, 0.495, 10.552], [2.228, 7.192, 5.91], [3.114, 0.456, 12.012], [4.264, 2.882, 6.072], [7.805, 0.562, 6.126], [8.265, 0.832, 7.671], [0.237, 10.215, 10.826], [6.736, 5.12, 8.998], [5.663, 2.709, 9.593], [6.435, 10.212, 6.122], [4.238, 3.925, 7.329], [2.871, 5.826, 10.803], [4.31, 6.599, 7.209], [1.639, 6.84, 10.25], [3.308, 7.849, 6.919], [9.687, 3.635, 10.576], [1.143, 7.834, 8.991], [10.076, 0.81, 9.823], [7.058, 3.302, 5.809], [6.572, 9.69, 9.524], [1.692, 10.535, 11.369], [5.545, 3.432, 5.192], [0.199, 7.421, 7.706], [9.692, 10.014, 12.009], [9.65, 7.985, 19.808], [1.454, 4.481, 18.902], [4.174, 4.513, 21.991], [0.292, 4.516, 23.465], [5.343, 9.768, 19.114], [2.838, 8.024, 17.144], [5.59, 6.268, 21.508], [3.06, 6.263, 21.703], [2.734, 1.012, 23.514], [8.879, 0.839, 16.23], [6.838, 2.762, 23.091], [0.347, 6.21, 19.372], [8.312, 6.263, 21.703], [6.839, 9.762, 23.092], [1.726, 0.904, 19.392], [3.742, 9.69, 17.771], [4.711, 2.338, 15.222], [7.984, 8.012, 23.515], [5.543, 4.516, 23.463], [5.587, 2.766, 21.506], [3.98, 1.055, 16.532], [1.589, 9.761, 23.093], [1.92, 4.779, 11.509], [9.76, 5.934, 17.575], [1.589, 6.262, 23.094], [4.176, 8.013, 21.992], [7.702, 9.04, 13.533], [8.084, 6.252, 14.848], [1.589, 2.762, 23.091], [0.293, 1.016, 23.465], [3.293, 8.315, 15.249], [9.426, 4.513, 21.991], [9.425, 8.015, 21.992], [0.292, 8.018, 23.467], [0.338, 2.767, 21.508], [5.714, 0.98, 17.706], [6.117, 8.145, 18.025], [8.11, 8.224, 18.324], [5.399, 6.4, 19.086], [3.061, 9.762, 21.703], [10.05, 10.039, 18.032], [8.066, 4.598, 18.283], [7.984, 1.012, 23.514], [9.529, 4.611, 19.881], [8.506, 1.168, 18.246], [4.561, 4.516, 19.703], [2.734, 8.01, 23.516], [3.06, 2.765, 21.702], [6.209, 5.019, 17.449], [8.311, 9.764, 21.703], [0.22, 10.066, 16.091], [2.735, 4.512, 23.517], [8.552, 8.509, 16.438], [9.424, 1.014, 21.99], [7.482, 10.04, 19.002], [5.248, 2.617, 19.123], [5.241, 7.802, 13.672], [4.174, 1.014, 21.99], [5.542, 1.017, 23.464], [0.34, 6.268, 21.509], [8.311, 2.764, 21.701], [5.542, 8.016, 23.467], [0.776, 9.672, 19.524], [0.339, 9.766, 21.507], [1.627, 7.872, 19.042], [7.489, 6.376, 19.137], [6.839, 6.262, 23.093], [5.589, 9.766, 21.508], [4.474, 8.049, 19.919], [7.323, 2.778, 18.914], [7.985, 4.512, 23.516], [0.725, 2.572, 19.519], [3.131, 4.596, 17.753], [3.825, 6.424, 17.748], [0.515, 5.926, 14.065], [7.834, 3.893, 13.685], [1.931, 11.005, 16.118], [8.268, 5.715, 12.866], [6.768, 4.886, 15.405], [2.507, 4.076, 13.878], [3.701, 2.692, 17.771], [4.5, 0.99, 19.945], [10.023, 2.66, 17.944], [0.227, 4.188, 16.98], [9.975, 2.704, 11.888], [8.914, 2.643, 14.934], [7.337, 10.228, 14.991], [0.46, 6.191, 11.981], [0.325, 8.9, 9.866], [6.366, 6.542, 10.101], [9.659, 1.128, 19.936], [1.414, 3.096, 12.412], [1.827, 5.115, 16.278], [7.768, 2.291, 12.332], [8.239, 3.835, 16.398], [4.325, 3.164, 13.578], [9.79, 7.136, 15.545], [0.879, 8.211, 16.53], [7.948, 1.232, 13.916]]}, "run_times": ["melt and quench of 2 cells with the learned potential PET-MAD, 64 runs (171 atoms): 2,186 to 6,576 s each on 4 vCPUs (AMD EPYC, Intel Xeon).", "r²SCAN relaxation, 127 runs (171 atoms): 106 to 808 s each on 16 vCPUs (AMD EPYC, Intel Xeon).", "HSE06 single point, 4 runs (171 atoms): 643 to 748 s each on 16 vCPUs (AMD EPYC)."]}